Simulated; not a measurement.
{"formula": "Li2BeSiO4", "space_group": "Pc", "property": "surface energy and band edges", "of": {"face": "(0 1 1)", "terminations": ["LiO, with LiO at 0.35 Å and Li at 0.98 Å beneath it as cut", "Li, with O at 0.27 Å beneath it as cut"]}, "method": {"name": "r²SCAN on a slab", "program": "dft"}, "notes": ["The cut breaks 10.9 Li–O (1.93 to 1.99 Å) and 5.4 Be–O (1.65 to 1.66 Å) bonds per nm², for the two new faces together.", "The slab's two sides differ, so its energy and stress are their means, and any pair of numbers is in the order of the terminations.", "The slab is bare and stoichiometric. A learned potential (PET-OMat) chose its cut.", "The remaining notes are on the crystal's structure and ground state.", "The gap in r²SCAN is typically 20 to 30% too narrow, by our tests."], "caution": "Some of these results are doubtful; see the notes after them.", "structure": {"cell": {"a": 4.691, "b": 4.933, "c": 7.675, "beta": 127.68}, "sites": [["Li", "2a", 0, 0.1649, 0], ["Li", "2a", 0.2525, 0.3243, 0.7523], ["Be", "2a", 0.5118, 0.1792, 0.5012], ["Si", "2a", 0.7609, 0.3209, 0.2501], ["O", "2a", 0.1371, 0.3006, 0.2805], ["O", "2a", 0.4536, 0.1423, 0.0341], ["O", "2a", 0.6398, 0.361, 0.7197], ["O", "2a", 0.8272, 0.1995, 0.4697]], "relaxed_in": "r²SCAN", "starting_structure": "a calculated one from the Materials Project", "slab": {"atoms": 80, "thickness_A": 19.1, "surface_cell": {"a": 4.69, "b": 7.82, "gamma": 90.0}}}, "values": {"mean_surface_energy_J_per_m2": null, "ionisation_energy_eV": null, "electron_affinity_eV": null}, "ground_state": {"method": "r²SCAN", "program": "dft", "energy_above_hull_meV_per_atom": 0, "magnetic_order": "none"}, "notes_on_the_results": {"notes": ["Those differ slightly, which adds to the error of any difference between the runs, and can by itself fail a check.", "As cut, the slab has an electric field inside, from a polar cut or from charge that passes between its sides, and it wasn't relaxed. Another termination of this face needn't have one. Such a field tilts a slab's levels, and makes its energy depend on its thickness. So its figures are unreliable, and none is given as a value."], "on_the_method": {"known_error": "None applies, since it gives no value."}}, "run_times": {"this_property": ["The learned potential PET-OMat, first guess at the structure, which DFT may not use (16 atoms): 10 s on 4 vCPUs (AMD EPYC).", "The learned potential PET-OMat, screening and relaxations of candidate slabs, 4 runs (at most 128 atoms): from 2.6 min (1 face) to 14 min (16 faces) on 16 vCPUs (AMD EPYC), summing to 23 min.", "r²SCAN relaxation in a fixed cell, 4 runs (cell with vacuum): from 29 s (48 atoms, 12 k-points, 5 steps) to 2.4 min (160 atoms, 6 k-points, 5 steps) on 16 vCPUs (Intel Xeon), summing to 4.4 min.", "r²SCAN single point, 14 runs: from 11 s (96 atoms, 4 k-points, cell with vacuum) to 13 min (192 atoms, 36 k-points, cell with vacuum) on 16 vCPUs, summing to 29 min.", "r²SCAN single point, 5 runs: from 13 s (16 atoms, 85 k-points) to 21 s (48 atoms, 6 k-points, cell with vacuum) on 4 vCPUs (Intel Xeon), summing to 81 s.", "r²SCAN single point with band energies, 2 runs (cell with vacuum): 35 s (80 atoms, 20 k-points, bands at 29 k-points) and 2.7 min (160 atoms, 9 k-points, bands at 17 k-points) on 16 vCPUs.", "r²SCAN single point with band energies, 2 runs (16 atoms, bands at 1 k-point): 7 s (36 k-points) and 7 s (54 k-points) on 4 vCPUs (Intel Xeon).", "HSE06 single point with band energies (16 atoms, 36 k-points, bands at 2 k-points): 13 s on 16 vCPUs (Intel Xeon).", "HSE06 single point, 2 runs (cell with vacuum): 47 s (48 atoms, 6 k-points) and 5.1 min (96 atoms, 4 k-points) on 16 vCPUs (Intel Xeon).", "r²SCAN single point, 2 runs (80 atoms, cell with vacuum): 82 s (15 k-points) and 5.8 min (88 k-points) on 16 vCPUs (Intel Xeon).", "Together these used 20 vCPU-hours.", "These runs were for 5 cuts of its faces together."]}}